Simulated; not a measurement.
{"title": "Later ligand exchange, on amorphous SiO₂ with 4.1 OH per nm²: first SiMe₂(OMe)₂ binds at O–H and loses OMe as MeOH; and in this step the grafted group loses OMe as MeOH to another O–H", "sort": "later ligand exchange", "process": "Steps of this sort occur in a precursor's half-cycle of atomic layer deposition. These molecules and this surface are one of many combinations that were calculated for comparison, and need not be a working process.", "equation": "O–H* + O–SiMe₂(OMe)* → (O)₂SiMe₂* + MeOH", "notation": "A star marks what is bound to the surface. The atoms before a grafted atom count the surface's hydrogens that its ligands have taken, and it may be bonded to more. Me is methyl and OMe is methoxo.", "surface": "amorphous SiO₂ with 4.1 OH per nm², carrying the product of O–H* + SiMe₂(OMe)₂ → O–SiMe₂(OMe)* + MeOH. Its Si atom is bonded to one O of the face's own", "molecules": ["SiMe₂(OMe)₂, dimethoxydimethylsilane", "MeOH, methanol"], "series": [{"series": "on amorphous SiO₂ with 4.1 OH per nm²: first SiMe₂L₂ binds at O–H and loses L as HL; and in this step the grafted group loses L as HL to another O–H", "what_changes": "the ligand L", "here": "OMe"}, {"series": "on amorphous SiO₂ with 4.1 OH per nm²: first a precursor of Si binds at O–H and loses OMe as MeOH; and in this step the grafted group loses OMe as MeOH to another O–H", "what_changes": "the rest of the precursor", "here": "SiMe₂(OMe)₂"}, {"series": "on amorphous SiO₂ with 4.1 OH per nm²: SiMe₂(OMe)₂ loses one OMe after another, the first as it arrives from the gas", "what_changes": "the number of ligands already lost", "here": 1}], "method": {"slab": "The slab was cut from a glass that the learned potential PET-MAD-S 1.6 quenched from the melt, and that r²SCAN+rVV10 relaxed to zero stress. Its lower part is held, and the cut bonds there are capped with H or OH. That potential chose which silanols to condense, and annealed the top, and r²SCAN+rVV10 then chose among several forms. This is one patch of 1.5 nm² of one glass, whose sites differ from each other and from other patches'. It has strained small rings, and hollows about 5 Å deep. The first exchange was kept to silanols with another Si's within 3.2 Å, so that a second is in reach. For this record DFT relaxed all but the 34 held atoms of the slab's 114 (Si₃₀C₃H₂₀O₆₁), in a periodic cell of 12.05 by 12.04 Å at 91° (1.45 nm²) that is 27.5 Å high. Any DFT that went into making the slab beforehand, as for its lattice constants, was done in our DFT code, another plane-wave PAW code.", "dft": "Plane-wave PAW DFT in VASP 6.6.1, with a cutoff of 500 eV, the Γ point alone, Gaussian smearing of 0.01 eV and a dipole correction. Each gas is one molecule in a box, at the same cutoff. The PAW datasets are VASP's C_GW_new, H_GW, O_GW_new and Si, whose projectors are applied in real space on slabs. Structures were converged on r²SCAN+rVV10's own forces, to 0.03 eV/Å unless a doubt says otherwise, by our optimiser, in which a learned potential only chooses the next point. Each energy is then a single point from a fresh start, with its total moment held at a whole number. Where a closed shell on a slab had orbitals that polarise easily, or a narrow gap, a start with opposed moments was tried too, and a triplet if that won, if the gap was narrow or, in r²SCAN+rVV10, if one atom had filled and empty levels close together. A molecule with a small gap was tried at other total moments. Other methods began from r²SCAN+rVV10's moments, and on a slab kept an open shell's total. The lowest state is given, and that search can miss a lower one. The values in HSE06-D3(BJ), rev-vdW-DF2 and RPBE are such single points on r²SCAN+rVV10's structures, and not those methods' own minima or saddles. RPBE has no dispersion term, so can put a state that dispersion binds, as it does a large adsorbed molecule, far too high. Short launches in RPBE start each run, seed its spins, and print the charges of r²SCAN+rVV10's orbitals, which they then hold still. Their energies and forces, of which VASP can warn, aren't used.", "search": "Paths were searched with the potential PET-MAD (PET-MAD-S 1.6, learned from r²SCAN without spin), with D3(BJ) added. From 5 choices of reacting atoms it relaxed 224 poses with the bonds half made, tried to climb from 32 of them to saddles, and drove the bonds from 20 other starts, and found 43 paths, repeats included. The choices were of these sorts: at an OH bonded to one Si, with that group's own hydrogen; at an OH bonded to one Si, whose proton is passed on by an OH bonded to one Si. A second learned potential made 170 further searches for saddles. 7 of the lowest paths were then tried in DFT. The record gives one that runs downhill from the gas if there is one, and otherwise the lowest, preferring those without side reactions. Each saddle has a negative curvature in DFT, and was followed down on both sides. A lower path, or another reaction altogether, may exist.", "clusters": "A value “on a cluster” is the slab's in HSE06-D3(BJ), plus the named method's less HSE06-D3(BJ)'s on C3H18O4Si3, which is cut from each structure around the reacting atoms, with H on its 7 cut bonds. A gas is its own cluster. Those runs are PySCF's, all-electron and scalar-relativistic (X2C), with density fitting and no counterpoise correction. The functionals are in x2c-TZVPPall with added diffuse functions, and the VV10 and rVV10 terms are evaluated on densities that were converged without them. CCSD(T) is on restricted Hartree–Fock orbitals in x2c-TZVPPall, with a frozen core, and without the empty natural orbitals that MP2 and HSE06 hardly fill. MP2 adds those orbitals and the step to x2c-QZVPPall with diffuse functions, without extrapolating. Whatever the cluster leaves out, such as most of a molecule's binding by dispersion, stays the hybrid's. As a test of the cut, the change from r²SCAN+rVV10 to HSE06-D3(BJ) in the barrier differs by 0.02 eV between cluster and slab, or 1% of that value. In six other cases, ωB97M-V's values on a cluster lay a mean 0.07 eV (6%) from its values on the whole slab in our DFT code, mostly binding more, and 0.19 eV (25%) for one adsorption.", "zero_point_terms": "They are harmonic, from the vibrations of 12 atoms at and around the reacting bonds, with all the others held. Each is for r²SCAN+rVV10's own states, and needn't suit a method whose value is between others. None is given for a value whose free molecule isn't wholly among those atoms. DFT's are from central differences of 0.03 Å, which soften the turning of an X–H, so that a free H₂'s or HF's reads up to about 200i cm⁻¹. "}, "known_errors": ["This sort of step missed our check against measurements. Against 4 measured apparent activation energies, of silanes with silica's OH and of water with Al–CH₃, with zero-point terms added, r²SCAN+rVV10 was off by 0.27 eV on average (31% of their mean size), and too low in 2. On the same structures the error was 0.26 eV (30%) in HSE06-D3(BJ), 0.28 eV (33%) in rev-vdW-DF2, 0.48 eV (56%) in RPBE. Of 5 differences over 0.3 eV between those cases, r²SCAN+rVV10 had the right sign in 3, and was off by 0.45 eV (55%) on average. One reference was measured in supercritical CO₂, and one is our slope through two measured rates. No barrier of a metal precursor, or on a nitride, was checked. As a rough test of energies, one molecule's ligand exchanges in r²SCAN+rVV10 released this share of a whole cycle's measured heat, which includes the film's condensation: 72% for Al₂O₃. These checks, and any counts of repeated searches, are from calculations in our DFT code, another code. On our DFT code's structures for 81 cases, VASP's barriers and energies differed from that code's by a mean 0.016 eV in r²SCAN+rVV10 (1.4% of their mean size), by 0.009 eV or less in HSE06-D3(BJ) and RPBE (under 1%), and by 0.031 eV in rev-vdW-DF2 (3%). In the 38 quickest of 64 cases that were repeated whole, r²SCAN+rVV10's values differed by a median 0.013 eV (1%). But three of those searches ended with another path or site, and had values up to fourfold, or 1.5 eV, apart.", "In 97 random steps of this kind, searched with one potential, a second search with twice the tries found a path more than 0.1 eV lower, or one with no barrier, in 16, where barriers averaged 0.9 eV. Three slower ones hadn't ended, and neither search can find a mechanism that wasn't among its routes.", "In our DFT code, a finer k-mesh moved barriers and reaction energies by under 0.01 eV on average (under 1%), and by 0.17 eV at most.", "Energies are electronic ones, extrapolated to no smearing, with no zero-point, thermal or entropy terms and no spin–orbit coupling. They hold for this slab and coverage, and the slab's size wasn't varied for this case."], "reacting_bonds": {"site_and_mechanism": "at an OH bonded to one Si, whose proton is passed on by an OH bonded to one Si", "bonds_to_form": ["H99–O111", "Si101–O96", "H97–O98"], "bonds_to_break": ["O98–H99", "Si101–O111", "O96–H97"]}, "outcome": "One saddle was found on the path.", "values": [{"quantity": "barrier", "definition": "The energy of the saddle less that of the surface before the step. The path itself starts 0.07 eV above the latter, and no barrier between those two was calculated.", "eV": {"r²SCAN+rVV10": 1.49, "CCSD(T) on a cluster": 1.68, "HSE06-D3(BJ)": 1.62, "rev-vdW-DF2": 1.42, "RPBE": 1.68, "ωB97M-V on a cluster": 1.64}, "agreement": "The slab's 3 methods with dispersion span 0.20 eV, or 13% of r²SCAN+rVV10's value.", "zero_point_term_to_add_eV": {"r²SCAN+rVV10": -0.11}}, {"quantity": "reverse barrier", "definition": "The energy of the saddle less that of the path's end.", "eV": {"r²SCAN+rVV10": 1.09, "CCSD(T) on a cluster": 1.28, "HSE06-D3(BJ)": 1.19, "rev-vdW-DF2": 0.99, "RPBE": 1.34, "ωB97M-V on a cluster": 1.24}, "agreement": "The slab's 3 methods with dispersion span 0.20 eV, or 18% of r²SCAN+rVV10's value.", "zero_point_term_to_add_eV": {"r²SCAN+rVV10": -0.13}}, {"quantity": "reaction energy", "definition": "The energy of the products apart less that of the surface before the step. It's negative where the step releases energy. The surface after was relaxed from this path's end, and may not be in its lowest form.", "eV": {"r²SCAN+rVV10": 0.81, "CCSD(T) on a cluster": 0.78, "HSE06-D3(BJ)": 0.79, "rev-vdW-DF2": 0.78, "RPBE": 0.33, "ωB97M-V on a cluster": 0.79}, "agreement": "The slab's 3 methods with dispersion agree on the sign, and span 0.03 eV, or 4% of r²SCAN+rVV10's value. RPBE, without dispersion, has the same sign as r²SCAN+rVV10."}, {"quantity": "reaction energy before anything leaves", "definition": "The energy of the path's end less that of the surface before the step.", "eV": {"r²SCAN+rVV10": 0.4, "CCSD(T) on a cluster": 0.4, "HSE06-D3(BJ)": 0.43, "rev-vdW-DF2": 0.42, "RPBE": 0.34, "ωB97M-V on a cluster": 0.4}, "agreement": "The slab's 3 methods with dispersion agree on the sign, and span 0.03 eV, or 7% of r²SCAN+rVV10's value. RPBE, without dispersion, has the same sign as r²SCAN+rVV10.", "zero_point_term_to_add_eV": {"r²SCAN+rVV10": 0.02}}, {"quantity": "desorption energy of what leaves", "definition": "The energy of the products apart less that of the path's end. It includes the surface's relaxation afterwards, and no barrier to it was searched for.", "eV": {"r²SCAN+rVV10": 0.4, "CCSD(T) on a cluster": 0.38, "HSE06-D3(BJ)": 0.36, "rev-vdW-DF2": 0.36, "RPBE": -0.01, "ωB97M-V on a cluster": 0.4}, "agreement": "The slab's 3 methods with dispersion agree on the sign, and span 0.04 eV, or 10% of r²SCAN+rVV10's value."}], "rate_constants": {"about": "log₁₀ of rates in s⁻¹ over one saddle at one site, by harmonic transition-state theory. Each takes its method's energies, and r²SCAN+rVV10's quantum vibrations of the atoms that the zero-point terms cover, with those under 50 cm⁻¹ raised to that. The spread is that of the methods with dispersion. It isn't the whole error, since tunnelling, other paths, anharmonic motion and the other atoms' entropy are left out. None is given where a barrier is too low for the theory, or from a molecule that the method binds by under 3kT. They haven't been checked against measurements, and aren't rates of growth or etching.", "tables": [{"of": "From the surface before the step over the saddle.", "rates": [{"celsius": 100, "log10_per_second": {"r²SCAN+rVV10": -6.3, "CCSD(T) on a cluster": -8.9, "HSE06-D3(BJ)": -8.1, "rev-vdW-DF2": -5.3, "RPBE": -8.9, "ωB97M-V on a cluster": -8.3}, "spread_in_decades": 3.6}, {"celsius": 200, "log10_per_second": {"r²SCAN+rVV10": -2.4, "CCSD(T) on a cluster": -4.4, "HSE06-D3(BJ)": -3.8, "rev-vdW-DF2": -1.6, "RPBE": -4.4, "ωB97M-V on a cluster": -4.0}, "spread_in_decades": 2.8}, {"celsius": 300, "log10_per_second": {"r²SCAN+rVV10": 0.2, "CCSD(T) on a cluster": -1.5, "HSE06-D3(BJ)": -1.0, "rev-vdW-DF2": 0.8, "RPBE": -1.5, "ωB97M-V on a cluster": -1.2}, "spread_in_decades": 2.3}, {"celsius": 400, "log10_per_second": {"r²SCAN+rVV10": 1.9, "CCSD(T) on a cluster": 0.5, "HSE06-D3(BJ)": 0.9, "rev-vdW-DF2": 2.5, "RPBE": 0.5, "ωB97M-V on a cluster": 0.8}, "spread_in_decades": 2.0}]}, {"of": "Backwards from the path's end over the saddle. The molecule can desorb instead, so this doesn't rank gases by how readily they react.", "rates": [{"celsius": 100, "log10_per_second": {"r²SCAN+rVV10": -0.5, "CCSD(T) on a cluster": -3.1, "HSE06-D3(BJ)": -1.9, "rev-vdW-DF2": 0.8, "RPBE": null, "ωB97M-V on a cluster": -2.5}, "spread_in_decades": 3.9}, {"celsius": 200, "log10_per_second": {"r²SCAN+rVV10": 2.3, "CCSD(T) on a cluster": 0.2, "HSE06-D3(BJ)": 1.1, "rev-vdW-DF2": 3.3, "RPBE": null, "ωB97M-V on a cluster": 0.6}, "spread_in_decades": 3.1}, {"celsius": 300, "log10_per_second": {"r²SCAN+rVV10": 4.0, "CCSD(T) on a cluster": 2.3, "HSE06-D3(BJ)": 3.1, "rev-vdW-DF2": 4.8, "RPBE": null, "ωB97M-V on a cluster": 2.7}, "spread_in_decades": 2.5}, {"celsius": 400, "log10_per_second": {"r²SCAN+rVV10": 5.3, "CCSD(T) on a cluster": 3.8, "HSE06-D3(BJ)": 4.5, "rev-vdW-DF2": 6.0, "RPBE": null, "ωB97M-V on a cluster": 4.1}, "spread_in_decades": 2.2}]}]}, "notes": ["A separate search over sites and conformers found no product of this equation alone that lies more than 0.05 eV below this path's.", "HSE06-D3(BJ)'s exact exchange is on VASP's coarser grid (PRECFOCK = Fast). "], "states": {"about": "All of these are r²SCAN+rVV10's, unless a key names another method. An atom's number is its place in the cell, and a bonded neighbour is any atom within about 1.3 times the sum of the covalent radii, which at a saddle can be a mere contact. Energies count from the surface before the step, with any arriving gas far away. An imaginary wavenumber is from DFT's curvature along a direction that the optimiser's model gave, so its size is roughly a lower limit. Stiff vibrations are the harmonic ones above 1300 cm⁻¹, of the atoms around the reacting bonds alone. A slab's gap and edges are those of the whole thin slab at its k-points, surface states and underside included, so they aren't the material's own. Where a molecule has no bound empty level, its LUMO is a state of its box. The dipole is the whole cell's, and is positive where its positive end is on top. Bader's charges are from VASP's smooth valence density, in basins that critic2 found, and in tests lay up to 0.23 e from those of our DFT code (about 6% of Si's, and 10% of H's). ", "in_order": [{"state": "the surface before the step", "is": "a minimum", "energy_eV": 0.0, "lengths_Å": {"H99–O111": 3.71, "Si101–O96": 3.97, "H97–O98": 2.92, "O98–H99": 0.98, "Si101–O111": 1.65, "O96–H97": 0.97}, "stiff_vibrations_per_cm": [3438, 3624], "bonded_neighbours_Å": {"O96": "H97 0.97, Si72 1.63", "H97": "O96 0.97", "O98": "H99 0.98, Si74 1.60", "H99": "O98 0.98", "Si101": "O111 1.65, O100 1.66, C106 1.84, C102 1.85", "O111": "C110 1.43, Si101 1.65"}, "bader_charges_e": {"O96": -1.48, "H97": 0.69, "O98": -1.51, "H99": 0.71, "Si101": 3.0, "O111": -1.39}, "gap_eV": {"r²SCAN+rVV10": 6.16, "HSE06-D3(BJ)": 7.09}, "band_edges_from_the_vacuum_eV": {"r²SCAN+rVV10": {"highest_filled": -7.64, "lowest_empty": -1.47}, "HSE06-D3(BJ)": {"highest_filled": -8.38, "lowest_empty": -1.28}}, "dipole_e_Å": -0.15}, {"state": "the path's start", "is": "a minimum", "energy_eV": 0.07, "lengths_Å": {"H99–O111": 3.86, "Si101–O96": 4.83, "H97–O98": 2.91, "O98–H99": 0.98, "Si101–O111": 1.66, "O96–H97": 0.96}}, {"state": "the saddle", "is": "a saddle", "energy_eV": 1.49, "lengths_Å": {"H99–O111": 1.33, "Si101–O96": 1.95, "H97–O98": 1.51, "O98–H99": 1.11, "Si101–O111": 1.83, "O96–H97": 1.03}, "angles_deg": {"O98–H99–O111": 157, "Si101–O111–H99": 107, "O111–Si101–O96": 81, "H97–O96–Si101": 109, "H99–O98–H97": 81, "O96–H97–O98": 156}, "imaginary_wavenumber_per_cm": 268, "stiff_vibrations_per_cm": [1337, 1417, 1754, 2543], "bonded_neighbours_Å": {"O96": "H97 1.03, Si72 1.66, Si101 1.95", "H97": "O96 1.03", "O98": "H99 1.11, Si74 1.60", "H99": "O98 1.11", "Si101": "O100 1.73, O111 1.83, O96 1.95, C102 1.86, C106 1.87", "O111": "C110 1.43, Si101 1.83"}, "bader_charges_e": {"O96": -1.56, "H97": 0.7, "O98": -1.5, "H99": 0.67, "Si101": 3.0, "O111": -1.32}, "gap_eV": {"r²SCAN+rVV10": 5.67, "HSE06-D3(BJ)": 6.64}, "dipole_e_Å": -0.21}, {"state": "the path's end", "is": "a minimum", "energy_eV": 0.4, "lengths_Å": {"H99–O111": 0.97, "Si101–O96": 1.69, "H97–O98": 0.98, "O98–H99": 2.04, "Si101–O111": 3.21, "O96–H97": 1.73}, "stiff_vibrations_per_cm": [1391, 3428, 3717], "bonded_neighbours_Å": {"O96": "Si72 1.64, Si101 1.69", "H97": "O98 0.98", "O98": "H97 0.98, Si74 1.61", "H99": "O111 0.97", "Si101": "O100 1.66, O96 1.69, C102 1.84, C106 1.84", "O111": "H99 0.97, C110 1.42"}, "bader_charges_e": {"O96": -1.62, "H97": 0.69, "O98": -1.5, "H99": 0.64, "Si101": 3.0, "O111": -1.21}, "gap_eV": {"r²SCAN+rVV10": 4.87, "HSE06-D3(BJ)": 6.0}, "dipole_e_Å": -0.43}, {"state": "the surface after the step", "is": "a minimum", "lengths_Å": {"Si101–O96": 1.68, "H97–O98": 0.97, "O96–H97": 1.79}, "stiff_vibrations_per_cm": [3562], "bonded_neighbours_Å": {"O96": "Si72 1.64, Si101 1.68", "H97": "O98 0.97", "O98": "H97 0.97, Si74 1.60", "Si101": "O100 1.65, O96 1.68, C106 1.84, C102 1.85"}, "bader_charges_e": {"O96": -1.62, "H97": 0.7, "O98": -1.5, "Si101": 3.01}, "gap_eV": {"r²SCAN+rVV10": 6.16, "HSE06-D3(BJ)": 7.06}, "band_edges_from_the_vacuum_eV": {"r²SCAN+rVV10": {"highest_filled": -7.77, "lowest_empty": -1.61}, "HSE06-D3(BJ)": {"highest_filled": -8.47, "lowest_empty": -1.41}}, "dipole_e_Å": -0.28}, {"state": "the leaving gas", "is": "a molecule of CH₄O", "lengths_Å": {"H99–O111": 0.96}, "stiff_vibrations_per_cm": [1354, 3797], "bonded_neighbours_Å": {"H99": "O111 0.96", "O111": "H99 0.96, C110 1.42"}, "bader_charges_e": {"H99": 0.61, "O111": -1.17}, "homo_lumo_gap_eV": {"r²SCAN+rVV10": 6.38, "HSE06-D3(BJ)": 7.05}}]}, "structures": {"about": "Positions in Å of the reacting groups and the atoms that hold them, with the vacuum along +z. The slab is periodic in its plane, so two bonded atoms may be printed a cell apart. The minima and saddles are r²SCAN+rVV10's.", "the path's start": "Si72 8.16 6.56 14.76; Si74 7.44 1.84 14.84; O96 7.77 5.32 15.78; H97 7.10 5.62 16.40; O98 7.54 2.75 16.15; H99 7.69 3.71 15.99; O100 11.50 5.20 15.80; Si101 12.36 4.14 16.71; C102 13.06 5.06 18.16; C106 13.60 3.24 15.70; C110 10.16 3.32 18.05; O111 11.28 2.99 17.22; H112 9.66 4.22 17.68; H113 10.49 3.47 19.08; H114 9.46 2.50 18.00", "the saddle": "Si72 8.31 6.54 14.68; Si74 7.45 1.91 14.87; O96 8.56 5.17 15.60; H97 7.91 4.37 15.58; O98 7.37 3.03 16.01; H99 7.85 3.32 16.95; O100 11.02 5.42 15.87; Si101 9.85 4.91 17.04; C102 9.94 6.39 18.17; C106 10.73 3.29 17.39; C110 7.29 4.94 18.32; O111 8.39 4.15 17.84; H112 7.04 5.75 17.63; H113 7.54 5.36 19.29; H114 6.42 4.28 18.43", "the path's end": "Si72 8.27 6.52 14.73; Si74 7.38 1.90 14.83; O96 8.49 5.23 15.71; H97 7.54 3.80 15.93; O98 7.20 2.89 16.09; H99 6.84 3.66 17.94; O100 11.09 5.45 15.88; Si101 9.75 5.14 16.82; C102 9.60 6.47 18.09; C106 9.95 3.44 17.50; C110 5.99 5.41 18.08; O111 7.03 4.49 18.39; H112 5.79 5.45 17.00; H113 6.31 6.40 18.40; H114 5.06 5.16 18.60"}, "run_times": ["search for the lowest product with the learned potential PET-MAD and D3(BJ), 2 runs (114 to 120 atoms): 709 to 796 s each on 16 vCPUs (AMD EPYC, Intel Xeon).", "first guesses at the step's saddles with the learned potential PET-MAD and D3(BJ), 2 runs (114 to 120 atoms): 483 to 656 s each on 16 vCPUs (AMD EPYC, Intel Xeon).", "relaxations with a learned potential, and not DFT, 2 runs (108 to 114 atoms): 19 to 51 s each on one shared H100.", "checks of the proposed structures with the learned potential PET-MAD and D3(BJ), 3 runs (114 to 120 atoms): 54 to 136 s each on 8 vCPUs (AMD EPYC, Intel Xeon).", "search for the step's paths with the learned potential PET-MAD and D3(BJ) (114 atoms): 4,489 s on 16 vCPUs (AMD EPYC).", "searches for saddles and their ends with a learned potential, and not DFT, 3 runs (114 atoms): 52 to 400 s each on one shared H100.", "single points of a molecule or a capped cluster in HSE06-D3(BJ), ωB97M-V, r²SCAN+rVV10, in a triple-zeta basis, in PySCF, 5 runs (6 to 28 atoms): 24 to 378 s each on 8 vCPUs (AMD EPYC).", "CCSD(T) of a molecule or a capped cluster in a triple-zeta basis, with MP2 in a quadruple-zeta one, in PySCF, 4 runs (22 to 28 atoms): 545 to 2,039 s each on 16 vCPUs (AMD EPYC, Intel Xeon).", "CCSD(T) of a molecule or a capped cluster in a triple-zeta basis, with MP2 in a quadruple-zeta one, in PySCF (6 atoms): 11 s on 8 vCPUs (Intel Xeon)."]}